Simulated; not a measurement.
{"formula": "MgAl2B28", "space_group": "Cm", "property": "orbital make-up of the electronic states", "method": {"name": "r²SCAN, with Löwdin's projections of the states", "program": "our DFT code", "known_error": "In our tests on 61 crystals, our DFT code and VASP agreed within 0.05 eV on a centre and 1 point on a share nine times in ten, but another choice of orbitals often changes a share by 10 to 60% of itself, and typically moves a centre by 0.1 eV, or by 0.3 for an early metal's d and 0.7 for a metal's p."}, "notes": ["Our DFT code projects the states on free atoms' orbitals, made orthogonal by Löwdin's method, and our own script averages over energy, so counts and shares are approximate.", "A shell's centre is the mean energy of the middle 80% of its filled states, over all its element's atoms, and its marks are the means around their 10% and 90% points. Its count includes its share of the bonds, so a formally empty shell has one too.", "Energies are from the valence-band top, and states are counted down to −17 eV. A shell may have gaps between its marks, so its centre is a mean and needn't be a level. Weight in a distant band can pull a mark far out, and the centre too.", "The shares of the highest filled and the lowest empty state are means over any states that are degenerate with them. Those within 0.3 eV can differ, since a flatter band nearby can outweigh that state.", "The rest of the states lies in shells that aren't named, such as most elements' outer s, or in no orbital, as between the atoms. Most metals' empty p shells aren't projected on, so their neighbours' counts and shares take in part of that weight."], "structure": {"cell": {"a": 9.918, "b": 10.233, "c": 5.872, "beta": 125.71}, "sites": [["Mg", "2a", -0.0014, 0, -0.0022], ["Al", "2a", 0.2778, 0, 0.8629], ["Al", "2a", 0.6148, 0, 0.7989], ["B", "4b", 0.0289, 0.1848, 0.6207], ["B", "4b", 0.0305, 0.1851, 0.3125], ["B", "4b", 0.0442, 0.3356, 0.4803], ["B", "4b", 0.1902, 0.3383, 0.1341], ["B", "4b", 0.2024, 0.1873, 0.298], ["B", "4b", 0.2031, 0.1881, 0.9866], ["B", "4b", 0.2441, 0.403, 0.6787], ["B", "4b", 0.3183, 0.3324, 0.5075], ["B", "4b", 0.3201, 0.3302, 0.0101], ["B", "4b", 0.3422, 0.0852, 0.2818], ["B", "4b", 0.3903, 0.417, 0.3297], ["B", "4b", 0.4104, 0.172, 0.5983], ["B", "4b", 0.4171, 0.1737, 0.1087], ["B", "4b", 0.4847, 0.0996, 0.9223]], "relaxed_in": "r²SCAN", "starting_structure": "a calculated one from the Alexandria database"}, "values": {"filled_shells": {"Al 3p": {"electrons_per_atom": 1.3, "centre_eV": -7.61, "lower_mark_eV": -13.5, "upper_mark_eV": -2.7}, "B 2p": {"electrons_per_atom": 2.4, "centre_eV": -5.15, "lower_mark_eV": -11.5, "upper_mark_eV": -1.4}}, "shares_within_0.3_eV_of_the_valence_band_top_percent": {"B 2p": 94, "Al 3p": 1, "the rest": 5}, "shares_within_0.3_eV_of_the_conduction_band_bottom_percent": {"B 2p": 50, "Al 3p": 16, "the rest": 34}, "shares_of_the_highest_filled_state_percent": {"B 2p": 96, "the rest": 3}, "shares_of_the_lowest_empty_state_percent": {"B 2p": 53, "Al 3p": 15, "the rest": 32}}, "ground_state": {"method": "r²SCAN", "program": "our DFT code", "energy_above_hull_meV_per_atom": 22, "magnetic_order": "none"}, "notes_on_the_results": {"notes": ["The remaining notes are on the crystal's structure and ground state.", "The crystal lies 22 meV per atom above another structure of this formula, one from the Materials Project in space group P1.", "At its size, the gap in r²SCAN is typically 20 to 40% too narrow, by our tests, and can be under half the real one."]}, "run_times": {"this_property": ["Our DFT code, r²SCAN single point with density of states (31 atoms, 150 k-points, 972-point k-mesh for the density of states): 78 s on 16 vCPUs (AMD EPYC)."]}}